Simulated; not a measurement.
{"formula": "C30H26N12S2", "space_group": "P-1", "property": "band gap", "method": {"name": "HSE06, without phonons or spin–orbit coupling, but for the values that name the coupling", "program": "dft", "known_error": ""}, "notes": ["HSE06's band edges were sought on its k-mesh, at points where the ground state's bands lie at or near their edges, and where its own levels pointed to a narrower gap. So a place that symmetry doesn't fix is usually taken from those bands, and is only rough.", "Coordinates of k are in the reciprocal axes of the conventional cell."], "structure": {"cell": {"a": 5.96, "b": 8.242, "c": 15.167, "alpha": 87.19, "beta": 80.35, "gamma": 73.19}, "sites": [["C", "2i", -0.0017, 0.2485, 0.28], ["C", "2i", 0.0108, 0.9728, 0.2259], ["C", "2i", 0.0843, 0.1302, 0.5092], ["C", "2i", 0.1017, 0.3949, 0.2764], ["C", "2i", 0.1119, 0.1072, 0.2241], ["C", "2i", 0.1326, 0.8809, 0.4406], ["C", "2i", 0.1751, 0.2698, 0.5186], ["C", "2i", 0.1967, 0.024, 0.7165], ["C", "2i", 0.1987, 0.2222, 0.9466], ["C", "2i", 0.2113, 0.7498, 0.6625], ["C", "2i", 0.2201, 0.4198, 0.1817], ["C", "2i", 0.2741, 0.7537, 0.3776], ["C", "2i", 0.3074, 0.8849, 0.6601], ["C", "2i", 0.336, 0.1015, 0.1651], ["C", "2i", 0.4131, 0.2597, 0.1475], ["H", "2i", 0.0383, 0.4908, 0.6994], ["H", "2i", 0.0967, 0.8674, 0.1805], ["H", "2i", 0.0862, 0.4518, 0.1376], ["H", "2i", 0.2171, 0.4658, 0.9471], ["H", "2i", 0.2336, 0.3723, 0.3216], ["H", "2i", 0.2759, 0.1272, 0.7167], ["H", "2i", 0.2512, 0.9674, 0.9357], ["H", "2i", 0.301, 0.6397, 0.6203], ["H", "2i", 0.2961, 0.5257, 0.1799], ["H", "2i", 0.4714, 0.882, 0.6161], ["H", "2i", 0.4676, 0.3134, 0.89], ["H", "2i", 0.4283, 0.7546, 0.8215], ["H", "2i", 0.469, 0.2703, 0.0754], ["N", "2i", 0.2143, 0.0115, 0.4502], ["N", "2i", 0.25, 0.3826, 0.5248], ["N", "2i", 0.2999, 0.3455, 0.924], ["N", "2i", 0.328, 0.0634, 0.919], ["N", "2i", 0.3929, 0.652, 0.3268], ["N", "2i", 0.4592, 0.9541, 0.1336], ["S", "2i", 0.0775, 0.7443, 0.9941]], "relaxed_in": "r²SCAN+rVV10", "starting_structure": "a measured one from the Crystallography Open Database"}, "values": {"band_gap_eV": 1.16, "gap_type": "indirect, but nearly direct", "valence_top_at": "zone-boundary point k = (0, 0.5, 0.5)", "conduction_bottom_at": "near k = (0.19, −0.15, 0.19)", "least_direct_gap_eV": 1.17, "least_direct_gap_at": "zone-boundary point k = (0, 0.5, 0.5)", "band_gap_with_spin_orbit_eV": 1.16}, "ground_state": {"method": "r²SCAN+rVV10", "program": "dft", "energy_above_hull_meV_per_atom": 260, "band_gap_eV": 0.53, "magnetic_order": "none"}, "notes_on_the_results": {"notes": ["Spin–orbit coupling doesn't change the gap in r²SCAN on this structure, and so is taken not to change HSE06's."]}, "run_times": {"this_property": ["HSE06 single point with band energies (70 atoms, 18 k-points, bands at 7 k-points): 76 s on 32 vCPUs (Intel Xeon).", "r²SCAN single point, 2 runs (70 atoms): 13 s (16 k-points) and 42 s (72 k-points) on 16 vCPUs (Intel Xeon).", "r²SCAN single point with band energies, 2 runs (70 atoms, 40 k-points): 53 s (bands at 54 k-points) and 59 s (bands at 153 k-points) on 16 vCPUs (Intel Xeon).", "r²SCAN+SOC single point with band energies (70 atoms, 24 k-points, with a search for the band edges over many further k-points): 54 s on 16 vCPUs (Intel Xeon).", "Together these used 99 vCPU-minutes.", "Of these, the runs added for a study of the band edges with spin–orbit coupling (methods run: r²SCAN, r²SCAN+SOC) used 59 vCPU-minutes.", "A calculation may also rest on runs that weren't added for it."]}}